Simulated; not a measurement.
{"formula": "Ba3Al2Ge4", "space_group": "C2/m", "property": "band gap", "method": {"name": "HSE06, without phonons or spin–orbit coupling", "program": "dft", "known_error": "In our tests HSE06 closed several narrow gaps, of up to 0.3 eV, and an optical one of 0.75 eV. A zero can also be false where the real crystal has a lower symmetry."}, "caution": "The crystal's structure or ground state is in some doubt; see the notes after the results.", "structure": {"cell": {"a": 13.232, "b": 4.319, "c": 9.067, "beta": 109.56}, "sites": [["Ba", "2a", 0, 0, 0], ["Ba", "4i", 0.3984, 0, 0.3198], ["Al", "4i", 0.2932, 0, 0.6532], ["Ge", "4i", 0.12, 0, 0.3953], ["Ge", "4i", 0.2849, 0, 0.9447]], "relaxed_in": "r²SCAN", "starting_structure": "a calculated one from the Alexandria database"}, "values": {"band_gap_eV": 0.0}, "ground_state": {"method": "r²SCAN", "program": "dft", "energy_above_hull_meV_per_atom": 0, "band_gap_eV": 0.0, "magnetic_order": "none"}, "notes_on_the_results": {"notes": ["The valence and conduction bands overlap, by at least 0.10 eV.", "The remaining notes are on the crystal's structure and ground state.", "The ground state's bands, in r²SCAN, touch or overlap only slightly, and that functional can close a real gap."]}, "run_times": {"this_property": ["HSE06 single point with band energies (9 atoms, 81 k-points, bands at 9 k-points): 23 s on 16 vCPUs (AMD EPYC)."]}}